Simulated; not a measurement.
{"formula": "Ca2Ir3PdSn4", "space_group": "P-4m2", "property": "orbital make-up of the electronic states", "method": {"name": "r²SCAN, with Löwdin's projections of the states", "program": "our DFT code", "known_error": "In our tests on 61 crystals, our DFT code and VASP agreed within 0.05 eV on a centre and 1 point on a share nine times in ten, but another choice of orbitals often changes a share by 10 to 60% of itself, and typically moves a centre by 0.1 eV, or by 0.3 for an early metal's d and 0.7 for a metal's p."}, "notes": ["Our DFT code projects the states on free atoms' orbitals, made orthogonal by Löwdin's method, and our own script averages over energy, so counts and shares are approximate.", "A shell's centre is the mean energy of the middle 80% of its filled states, over all its element's atoms, and its marks are the means around their 10% and 90% points. Its count includes its share of the bonds, so a formally empty shell has one too.", "Energies are from the Fermi level, and states are counted down to −12 eV, or −17 for Sn 5s and Sn 5p. A shell may have gaps between its marks, so its centre is a mean and needn't be a level. Weight in a distant band can pull a mark far out, and the centre too.", "Densities of states are of both spins, and are converged to about 5%, except beside narrow peaks and in dips. Those at the Fermi level are averaged over about 0.1 eV, so beside a steep edge they take in its tail.", "The rest of the states lies in shells that aren't named, such as most elements' outer s, or in no orbital, as between the atoms. Most metals' empty p shells aren't projected on, so their neighbours' counts and shares take in part of that weight.", "The empty d shell of Ca is projected on for the shares, and not for the counts.", "The d shell of Ca is wide enough to take in part of the neighbours' states, so its weight at the Fermi level can be too high.", "These states are calculated without spin–orbit coupling, which would split Ir 5d and Sn 5p."], "structure": {"cell": {"a": 4.463, "c": 10.887}, "sites": [["Ca", "2g", 0, 0.5, 0.2475], ["Ir", "1a", 0, 0, 0], ["Ir", "2g", 0, 0.5, 0.6325], ["Pd", "1b", 0.5, 0.5, 0], ["Sn", "1c", 0.5, 0.5, 0.5], ["Sn", "1d", 0, 0, 0.5], ["Sn", "2g", 0, 0.5, 0.8701]], "relaxed_in": "r²SCAN", "starting_structure": "a calculated one from the Alexandria database"}, "values": {"filled_shells": {"Ir 5d": {"electrons_per_atom": 8.3, "centre_eV": -2.58, "lower_mark_eV": -4.5, "upper_mark_eV": -1.2}, "Pd 4d": {"electrons_per_atom": 9.4, "centre_eV": -3.48, "lower_mark_eV": -4.8, "upper_mark_eV": -2.1}, "Sn 5s": {"electrons_per_atom": 1.4, "centre_eV": -8.04, "lower_mark_eV": -10.0, "upper_mark_eV": -3.0}, "Sn 5p": {"electrons_per_atom": 2.9, "centre_eV": -3.53, "lower_mark_eV": -6.3, "upper_mark_eV": -0.7}}, "states_at_the_fermi_level_per_eV_per_atom": 0.65, "mean_states_per_eV_per_atom_in_ranges_from_the_fermi_level": {"−1.5 to 0 eV": 0.47, "−0.3 to 0 eV": 0.53, "0 to 0.3 eV": 0.57, "0 to 1.5 eV": 0.46}, "shares_at_the_fermi_level_percent": {"Ir 5d": 34, "Sn 5p": 32, "Ca 3d": 14, "Pd 4d": 6, "Sn 5s": 4, "the rest": 10}, "states_at_the_fermi_level_per_eV_per_atom_of_its_element": {"Ca 3d": 0.46, "Ir 5d": 0.75, "Pd 4d": 0.38, "Sn 5s": 0.059, "Sn 5p": 0.52}}, "ground_state": {"method": "r²SCAN", "program": "our DFT code", "energy_above_hull_meV_per_atom": 40, "magnetic_order": "none"}, "notes_on_the_results": {"notes": ["Within 1.5 eV of the Fermi level the density of states, per eV and atom and averaged over about 0.1 eV, is highest (0.65) at the Fermi level. Within 1.5 eV of the Fermi level it is lowest (0.38) at +1.40 eV."]}, "run_times": {"this_property": ["Our DFT code, r²SCAN single point with density of states, 2 runs (10 atoms, 256 k-points, 1,350-point k-mesh for the density of states): 37 to 48 s each on 16 vCPUs (AMD EPYC).", "Of these, the runs added for the analysis of the shells (methods run: r²SCAN) used 13 vCPU-minutes.", "Of these, the runs added for the analysis of the Fermi level (methods run: r²SCAN) used 9.9 vCPU-minutes.", "A calculation may also rest on runs that weren't added for it."]}}